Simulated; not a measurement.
{"material": "amorphous SiO₂/largely crystalline HfO₂ with an oxide layer of 50% Ba and 50% Y", "family": "dipole layers between amorphous silica and largely crystalline hafnia", "design": {"dopant": "Y", "codopant": "Ba", "share": 50}, "added_cations_1e14_per_cm2": {"Ba": 3.63, "Y": 3.63}, "method": "Learned potentials made this structure. NEP89 quenched the two films, and PET-MAD relaxed them, and then, with every mass set to 25 u, melted the middle of the stack at 5000 K, held it at 3200 K for 4.5 ps, cooled it to 1400 K in 9 ps and then to 100 K, and relaxed it. r²SCAN at 500 eV (PAW, Γ point, dipole correction) then relaxed it for up to 12 steps, towards 0.12 eV/Å. Atoms tagged 0 stayed where the potentials put them, and those tagged 2 moved as one body. The undoped stacks' and crystalline oxides' values were calculated beforehand in the DFT code, with the same PAW files. A threshold shift is the vacuum step of a blank, which is the same stack with a layer of HfO₂, less this stack's.", "check_against_measurements": "This method missed its check: for six elements, differences between mean shifts were 0.32 V off, where 0.25 was allowed and predicting no change gives 0.44. That supports a large change's direction, and not its size. The other quantities are unchecked. No measured shift was compared for Ba. Measured with Y alone, in other stacks: −0.14 V for 0.1 nm of its oxide, and −0.22 V for 0.7 nm (Zheng et al., IEEE Transactions on Electron Devices, 2022).", "limits": "There is no silicon channel, gate metal or fixed charge, and the layer was put at the interface by hand. The potentials have no explicit long-range electrostatics. PET-MAD's energies favour large dipoles more than r²SCAN's do, so it probably exaggerates differences between layers. The slab's free faces can set its gap. The melt's height is fixed by an assumed volume for each oxide, which the added thickness mostly repeats.", "note": "This is one small glass. Its step scatters from glass to glass by 0.6 to 1.2 V, depending on the layer, so only the mean of many is a prediction. A state's shares are as the DFT code divides it among the atoms, and another division would give other shares.", "zero_of_the_shifts": "The blank only adds HfO₂ to HfO₂, which should shift nothing, yet its vacuum step lies 0.26 ± 0.05 V from that of the stack with no layer, for an unknown cause. So the zero of these shifts is unsure by about that much, and those from the blank were mostly more negative than the measured ones.", "threshold_shift_of_all_cells_V": {"mean": -1.091, "standard_error": 0.063, "cells": 128, "mean_from_the_stack_with_no_layer": -0.827}, "r2SCAN": {"vacuum_step_hafnia_less_silica_eV": -1.201, "slab_gap_eV": 4.103, "highest_filled_state_shares": {"O": 0.94, "Si": 0.05, "Hf": 0.0, "Y": 0.0, "Ba": 0.01}, "lowest_empty_state_shares": {"O": 0.41, "Si": 0.0, "Hf": 0.59, "Y": 0.0, "Ba": 0.0}, "threshold_shift_V": -0.168, "largest_force_left_eV_per_angstrom": 0.232, "dopants": {"Ba": {"effective_coordination_number": 5.16, "oxygen_bond_angstrom": 2.713, "share_of_its_oxygens_on_Si": 0.83, "share_of_its_oxygens_on_Hf": 0.28}, "Y": {"effective_coordination_number": 6.43, "oxygen_bond_angstrom": 2.31, "share_of_its_oxygens_on_Si": 0.48, "share_of_its_oxygens_on_Hf": 0.72}}, "Si_O_Si_bridges": 39, "oxygens_on_one_Si": 18, "O_O_bonds": 0}, "structure_from_the_learned_potentials": {"cell_angstrom": [10.5, 10.5, 29.0], "elements": "O O Si O O O O Si Si O O Si O O O Si O O Si Si Si O O Si O O O Si O O Si Si O O O O O Si Si O O O Si Si O O Si O O Si O O O O O O O O O Si O Si Si O O O O Si Si O O Si Hf O O O Hf Hf O O O Hf O Hf O Hf Hf O O Hf Hf O O O O Hf O O O O Hf Hf O Hf Hf O O O O O O O O O Hf Hf Hf Hf O O O O O Hf O O Hf O O O O Hf O O O Hf Hf O O O Hf O O O Y O O Ba Ba Ba O O O O Y Ba O O O Y O Y", "tags": "100010111010110001101101111100110011101101010001000101011110010100001000112212121111212222222122211212122112112211121222122111111112122211221221111111111111111111", "positions_angstrom": [[10.033, 3.386, 9.494], [0.514, 7.755, 7.879], [7.578, 5.099, 5.918], [5.448, 2.96, 7.272], [9.83, 1.315, 11.145], [6.96, 9.418, 5.7], [0.624, 7.782, 15.404], [9.584, 4.64, 10.49], [2.54, 0.626, 9.221], [1.35, 4.02, 5.333], [4.703, 8.566, 15.058], [0.034, 3.964, 6.318], [1.232, 1.532, 9.225], [8.85, 0.002, 13.166], [3.249, 5.728, 5.564], [6.077, 6.374, 8.171], [7.47, 6.648, 5.344], [9.824, 6.059, 9.597], [10.199, 1.808, 9.63], [3.808, 7.034, 6.328], [7.068, 3.11, 11.199], [7.991, 4.271, 10.566], [5.039, 7.69, 5.499], [3.346, 2.721, 15.664], [5.977, 6.411, 15.549], [7.692, 9.787, 10.377], [6.745, 1.878, 10.192], [4.959, 4.969, 10.572], [6.71, 7.757, 7.604], [0.316, 5.029, 7.509], [6.63, 0.272, 9.705], [3.914, 9.68, 11.132], [4.504, 6.445, 7.702], [2.979, 3.756, 7.404], [5.777, 4.045, 11.66], [2.665, 0.158, 10.762], [10.285, 4.737, 11.878], [4.164, 3.02, 8.229], [4.575, 7.221, 15.953], [3.346, 6.18, 15.826], [4.05, 3.232, 5.081], [1.978, 6.294, 9.353], [5.555, 2.891, 5.665], [1.143, 8.35, 16.819], [9.461, 0.794, 8.512], [3.743, 1.508, 8.637], [9.966, 0.881, 6.982], [5.19, 10.231, 10.293], [0.534, 10.145, 6.67], [2.902, 4.169, 5.813], [2.411, 9.718, 8.409], [5.938, 6.05, 9.775], [6.595, 4.036, 5.153], [3.732, 5.746, 11.294], [0.008, 2.388, 6.705], [7.753, 2.43, 12.527], [10.05, 2.338, 13.726], [3.656, 8.178, 10.537], [1.503, 7.315, 11.782], [0.559, 6.25, 8.52], [9.084, 4.483, 5.752], [9.143, 1.52, 12.673], [1.488, 8.949, 7.323], [4.405, 3.889, 9.535], [8.576, 0.774, 6.172], [6.12, 1.372, 5.49], [6.996, 5.216, 7.453], [7.029, 0.372, 6.426], [2.641, 6.901, 10.758], [2.605, 8.134, 6.437], [6.599, 0.377, 8.051], [6.583, 7.89, 5.98], [8.684, 8.809, 18.34], [10.164, 5.682, 19.778], [6.568, 5.44, 23.911], [1.649, 0.192, 22.105], [8.688, 2.023, 18.327], [2.76, 8.939, 22.387], [7.578, 8.878, 20.217], [9.426, 3.691, 21.907], [1.058, 0.195, 14.619], [6.179, 3.699, 19.974], [9.418, 1.596, 16.465], [3.25, 1.843, 18.522], [4.126, 1.942, 23.876], [3.492, 9.072, 18.514], [0.173, 0.189, 23.492], [4.179, 0.193, 21.911], [9.374, 1.942, 23.867], [2.763, 1.942, 22.396], [8.01, 5.44, 22.383], [9.373, 5.445, 23.863], [6.569, 8.935, 23.912], [7.502, 1.968, 20.297], [1.317, 1.94, 23.919], [5.424, 0.187, 23.496], [4.176, 3.689, 21.912], [9.482, 7.047, 17.592], [4.292, 1.882, 14.662], [6.895, 3.688, 22.104], [6.12, 7.132, 19.876], [5.423, 7.187, 23.49], [2.22, 3.571, 18.349], [5.424, 3.688, 23.497], [8.012, 1.939, 22.389], [8.502, 7.611, 14.171], [2.286, 5.614, 20.235], [1.646, 3.69, 22.106], [7.539, 5.406, 20.274], [5.093, 8.871, 19.869], [9.423, 7.189, 21.9], [6.896, 0.189, 22.102], [9.811, 3.706, 18.254], [4.538, 7.484, 17.634], [0.58, 1.911, 15.39], [0.171, 3.69, 23.495], [6.142, 0.216, 19.724], [2.76, 5.442, 22.39], [1.316, 5.443, 23.913], [9.428, 0.194, 21.904], [10.47, 9.438, 17.229], [4.174, 7.188, 21.906], [6.568, 1.936, 23.916], [0.873, 0.09, 20.105], [7.197, 3.562, 18.238], [2.262, 1.877, 20.362], [0.906, 7.155, 20.031], [5.081, 5.363, 19.442], [4.663, 0.184, 18.201], [4.988, 2.126, 19.647], [2.379, 8.846, 20.316], [0.171, 7.19, 23.487], [7.985, 8.972, 16.415], [1.643, 7.19, 22.095], [4.126, 8.938, 23.862], [8.01, 8.939, 22.382], [7.864, 6.99, 15.94], [10.283, 8.911, 19.774], [6.894, 7.189, 22.094], [1.318, 8.937, 23.912], [8.682, 5.34, 18.38], [9.375, 8.941, 23.857], [4.124, 5.443, 23.867], [4.257, 3.501, 16.774], [9.629, 9.449, 15.034], [2.005, 3.432, 15.021], [10.18, 1.54, 19.555], [9.948, 8.937, 10.98], [6.407, 8.519, 12.915], [6.573, 3.549, 15.396], [8.358, 5.105, 16.303], [1.692, 7.391, 18.113], [4.122, 9.735, 12.712], [7.192, 7.126, 18.241], [3.309, 10.276, 14.785], [1.072, 5.7, 13.844], [7.59, 0.227, 18.357], [2.59, 9.104, 16.583], [2.102, 0.15, 18.587], [3.32, 5.402, 17.968], [2.533, 1.518, 16.484], [0.761, 3.702, 19.919]]}, "structure_after_r2SCAN": {"cell_angstrom": [10.5, 10.5, 29.0], "elements": "O O Si O O O O Si Si O O Si O O O Si O O Si Si Si O O Si O O O Si O O Si Si O O O O O Si Si O O O Si Si O O Si O O Si O O O O O O O O O Si O Si Si O O O O Si Si O O Si Hf O O O Hf Hf O O O Hf O Hf O Hf Hf O O Hf Hf O O O O Hf O O O O Hf Hf O Hf Hf O O O O O O O O O Hf Hf Hf Hf O O O O O Hf O O Hf O O O O Hf O O O Hf Hf O O O Hf O O O Y O O Ba Ba Ba O O O O Y Ba O O O Y O Y", "tags": "100010111010110001101101111100110011101101010001000101011110010100001000112212121111212222222122211212122112112211121222122111111112122211221221111111111111111111", "positions_angstrom": [[9.996, 3.34, 9.41], [0.514, 7.755, 7.879], [7.578, 5.099, 5.918], [5.448, 2.96, 7.272], [9.866, 1.328, 11.128], [6.96, 9.418, 5.7], [0.568, 7.214, 15.002], [9.682, 4.576, 10.453], [2.57, 0.604, 9.249], [1.35, 4.02, 5.333], [5.038, 8.222, 14.908], [0.034, 3.964, 6.318], [1.266, 1.511, 9.285], [8.896, 0.05, 13.184], [3.249, 5.728, 5.564], [6.077, 6.374, 8.171], [7.47, 6.648, 5.344], [9.85, 6.037, 9.611], [10.218, 1.77, 9.617], [3.808, 7.034, 6.328], [7.154, 3.102, 11.191], [8.088, 4.304, 10.668], [5.039, 7.69, 5.499], [3.713, 2.175, 15.268], [6.627, 6.181, 15.082], [7.806, 9.825, 10.376], [6.842, 1.887, 10.174], [5.029, 4.944, 10.56], [6.71, 7.757, 7.604], [0.316, 5.029, 7.509], [6.727, 0.271, 9.692], [4.022, 9.504, 10.97], [4.504, 6.445, 7.702], [2.979, 3.756, 7.404], [5.838, 4.008, 11.65], [2.805, 0.071, 10.751], [10.542, 4.62, 11.75], [4.164, 3.02, 8.229], [5.15, 6.753, 15.567], [4.059, 5.57, 15.3], [4.05, 3.232, 5.081], [2.007, 6.215, 9.273], [5.555, 2.891, 5.665], [1.212, 7.645, 16.448], [9.461, 0.794, 8.512], [3.743, 1.508, 8.637], [9.966, 0.881, 6.982], [5.308, 10.207, 10.295], [0.534, 10.145, 6.67], [2.902, 4.169, 5.813], [2.411, 9.718, 8.409], [5.989, 6.021, 9.764], [6.595, 4.036, 5.153], [3.773, 5.718, 11.243], [0.008, 2.388, 6.705], [7.846, 2.429, 12.53], [10.258, 2.3, 13.632], [3.738, 8.102, 10.176], [1.67, 7.324, 11.67], [0.559, 6.25, 8.52], [9.084, 4.483, 5.752], [9.254, 1.524, 12.639], [1.488, 8.949, 7.323], [4.447, 3.87, 9.536], [8.576, 0.774, 6.172], [6.12, 1.372, 5.49], [6.996, 5.216, 7.453], [7.029, 0.372, 6.426], [2.742, 6.879, 10.596], [2.605, 8.134, 6.437], [6.599, 0.377, 8.051], [6.583, 7.89, 5.98], [8.898, 8.196, 17.929], [10.398, 5.017, 19.237], [6.803, 4.804, 23.394], [1.884, -0.444, 21.588], [8.933, 1.421, 17.845], [2.995, 8.302, 21.869], [7.79, 8.3, 19.744], [9.661, 3.054, 21.389], [1.269, -0.024, 14.243], [6.483, 3.101, 19.45], [9.743, 0.846, 16.049], [3.557, 1.262, 18.08], [4.361, 1.306, 23.358], [3.745, 8.464, 18.006], [0.409, -0.448, 22.975], [4.414, -0.444, 21.394], [9.61, 1.305, 23.349], [2.998, 1.305, 21.878], [8.245, 4.803, 21.866], [9.608, 4.808, 23.345], [6.804, 8.298, 23.394], [7.792, 1.368, 19.763], [1.552, 1.304, 23.402], [5.66, -0.45, 22.978], [4.412, 3.052, 21.394], [9.863, 6.514, 17.111], [4.618, 1.338, 14.242], [7.13, 3.051, 21.587], [6.344, 6.508, 19.359], [5.658, 6.55, 22.972], [2.468, 2.961, 17.841], [5.659, 3.052, 22.979], [8.247, 1.302, 21.871], [8.903, 7.566, 13.445], [2.524, 4.959, 19.742], [1.881, 3.054, 21.588], [7.781, 4.766, 19.775], [5.327, 8.274, 19.401], [9.659, 6.552, 21.382], [7.131, -0.448, 21.584], [10.106, 3.065, 17.62], [4.933, 6.88, 17.257], [0.87, 1.652, 15.142], [0.406, 3.053, 22.977], [6.387, -0.414, 19.238], [2.995, 4.805, 21.872], [1.551, 4.806, 23.396], [9.663, -0.443, 21.387], [10.734, 8.886, 16.942], [4.409, 6.551, 21.388], [6.804, 1.3, 23.398], [1.127, -0.558, 19.554], [7.5, 3.012, 17.698], [2.511, 1.261, 19.856], [1.133, 6.485, 19.551], [5.332, 4.727, 18.928], [4.926, -0.437, 17.693], [5.287, 1.493, 19.187], [2.618, 8.202, 19.778], [0.406, 6.553, 22.969], [8.307, 8.385, 15.951], [1.878, 6.554, 21.577], [4.361, 8.301, 23.344], [8.245, 8.302, 21.864], [8.648, 6.578, 15.18], [10.514, 8.246, 19.367], [7.129, 6.552, 21.576], [1.553, 8.3, 23.394], [8.969, 4.758, 17.782], [9.61, 8.304, 23.339], [4.359, 4.806, 23.349], [4.605, 2.872, 16.448], [9.913, 9.345, 14.791], [2.429, 3.03, 14.713], [10.446, 0.924, 19.041], [9.9, 8.503, 11.084], [6.721, 9.035, 12.994], [6.674, 3.49, 14.891], [8.791, 4.629, 15.707], [1.923, 6.646, 17.627], [4.192, 9.262, 12.528], [7.582, 6.508, 17.858], [3.453, 9.758, 14.524], [1.744, 5.324, 13.448], [7.851, -0.401, 17.876], [2.672, 8.37, 16.114], [2.405, -0.444, 18.081], [3.618, 4.79, 17.469], [2.856, 0.982, 16.056], [1.006, 3.064, 19.397]]}, "run_times": ["melt and quench of 2 cells with the learned potential PET-MAD, 64 runs (162 atoms): 2,029 to 4,530 s each on 4 vCPUs (AMD EPYC, Intel Xeon).", "r²SCAN relaxation, 128 runs (162 atoms): 105 to 1,453 s each on 16 vCPUs (AMD EPYC, Intel Xeon).", "HSE06 single point, 4 runs (162 atoms): 361 to 460 s each on 16 vCPUs (AMD EPYC)."]}